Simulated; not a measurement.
{"formula": "LaY(AsO4)2", "space_group": "I-4", "property": "band gap", "method": {"name": "HSE06, without phonons or spin–orbit coupling, but for the values that name the coupling", "program": "dft"}, "structure": {"cell": {"a": 5.094, "c": 11.561}, "sites": [["La", "2a", 0, 0, 0], ["Y", "2c", 0, 0.5, 0.25], ["As", "2b", 0, 0, 0.5], ["As", "2d", 0, 0.5, 0.75], ["O", "8g", 0.129, 0.2477, 0.4199], ["O", "8g", 0.147, 0.7465, 0.8245]], "relaxed_in": "r²SCAN", "starting_structure": "a calculated one from the Alexandria database"}, "values": {"band_gap_eV": 6.12, "gap_type": "direct", "valence_top_at": "Γ", "conduction_bottom_at": "Γ", "least_direct_gap_eV": 6.12, "band_gap_with_spin_orbit_eV": 6.11}, "ground_state": {"method": "r²SCAN", "program": "dft", "energy_above_hull_meV_per_atom": 24, "band_gap_eV": 4.89, "magnetic_order": "none"}, "notes_on_the_results": {"notes": ["The gap with spin–orbit coupling is HSE06's, less the 0.01 eV that the coupling takes from the gap in r²SCAN on this structure."], "on_the_method": {"known_error": "In our tests on 19 crystals other than halides to which it gave over 6 eV, HSE06 missed the measured gap, mostly an edge of absorption, by 0.65 eV on average, and was usually too narrow."}}, "run_times": {"this_property": ["HSE06 single point with band energies (12 atoms, 32 k-points, bands at 5 k-points): 19 s on 16 vCPUs (AMD EPYC).", "r²SCAN+SOC single point with band energies (12 atoms, 75 k-points, with a search for the band edges over many further k-points): 24 s on 16 vCPUs (AMD EPYC).", "Together these used 11 vCPU-minutes.", "Of these, the runs added for a study of the band edges with spin–orbit coupling (methods run: r²SCAN+SOC) used 6.4 vCPU-minutes.", "A calculation may also rest on runs that weren't added for it."]}}